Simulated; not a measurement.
{"formula": "SrCo2Zn3", "space_group": "P6/mmm", "property": "Bader charges", "method": {"name": "r²SCAN, with Bader's analysis of the density", "program": "our DFT code", "known_error": "In our tests on over 100 crystals, our DFT code's and VASP's mean charges of an element differed by 0.01 e in the median, and by about 0.3 e at most, in perchlorates, where our DFT code's match a calculation with all the electrons."}, "notes": ["A Bader charge is not an oxidation state: in a salt it's usually smaller, and in an alloy it also counts how the atoms share the space.", "Our own script averages the atoms' charges, and gives any maximum of the density on a bond between two like atoms of a non-metal or metalloid to those atoms.", "Electrons between the atoms, as in an electride, count as an atom's unless the density has a maximum there.", "The remaining notes are on the crystal's structure and ground state.", "r²SCAN puts the magnetic metals Cr, Fe and Co too low in energy beside many of their compounds, so one that has been made can seem unstable, most of all where that element is among its competing phases.", "r²SCAN can give a metal moments that are too large, or that the real one lacks, and can choose the wrong order."], "caution": "The crystal's structure or ground state is in some doubt; see the notes after the results.", "values": {"mean_charges_e": {"Sr": 1.33, "Co": -0.29, "Zn": -0.25}, "mean_basin_volumes_Å3": {"Sr": 18.6, "Co": 16.1, "Zn": 17.3}}, "structure": {"cell": {"a": 5.542, "c": 3.865}, "sites": [["Sr", "1a", 0, 0, 0], ["Co", "2c", "1/3", "2/3", 0], ["Zn", "3g", 0.5, 0, 0.5]], "relaxed_in": "r²SCAN", "starting_structure": "a calculated one from the Alexandria database"}, "ground_state": {"method": "r²SCAN", "program": "our DFT code", "energy_above_hull_meV_per_atom": 166, "magnetic_order": "antiferromagnetic", "kind_of_order_is_decided_in_this_method": false}, "notes_on_the_results": {"notes": ["The remaining notes are on the crystal's structure and ground state.", "The magnetic order is undecided, since the lowest states are too close to rank with confidence.", "In its magnetic order, a distortion strains the crystal by up to 0.9% and shifts atoms by up to 0.03 Å, which is averaged out in the structure that is given."]}, "run_times": {"this_property": ["Our DFT code, r²SCAN single point with Bader charges (12 atoms, 432 k-points, spin-polarised): 82 s on 16 vCPUs (Intel Xeon)."]}}